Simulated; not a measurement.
{"formula": "La2Hf2O7", "space_group": "Fd-3m", "property": "the electronic and static permittivities, Born charges and optical vibrations at Γ", "method": {"name": "the dielectric response, starting from the crystal as relaxed in B3LYP", "program": "our DFT code", "run_in": "B3LYP", "by_quantity": ["birefringence: B3LYP, of the electrons alone, at long wavelengths; in size", "refractive index: B3LYP, of the electrons alone, at long wavelengths"], "in_general": "Perturbation theory gives the electronic permittivity and, except in most magnets, the Born charges. Where it can't take the ground state's functional, another stands in. Harmonic vibrations give the ions' part. Against measurements, r²SCAN's electronic permittivity was typically 5% off (HSE06's 2%), at worst 31% high or 66% low, and the top frequency 3%. Across 120 crystals, r²SCAN's static permittivity was typically 4% off below 20, and 21% above. Our DFT code gives the electrons' response and force constants. A repeat uses VASP. Our own scripts take slopes where runs give only forces or Berry phases, impose symmetry and sum rules, find the modes, and apply Gonze and Lee's formulas.", "caveats": ["Our DFT code calculated the response to a field and the vibrations at Γ by perturbation theory in B3LYP, for the relaxed crystal. The force constants come from a coarser k-mesh than usual, and are corrected by the change that r²SCAN shows between the two. The field's k-mesh was a little too coarse. So the response is corrected by two thirds of the change that r²SCAN shows from that mesh to a converged one, since HSE06's electronic permittivity changed by about that share in our tests.", "Those differ slightly, which adds to the error of any difference between the runs, and can by itself fail a check."]}, "structure": {"origin_choice": 2, "cell": {"a": 10.861}, "sites": [["La", "16c", 0, 0, 0], ["Hf", "16d", 0.5, 0.5, 0.5], ["O", "8a", 0.125, 0.125, 0.125], ["O", "48f", 0.4205, 0.125, 0.125]], "relaxed_in": "B3LYP", "starting_structure": "a calculated one from the Materials Project"}, "values": {"electronic_permittivity": 4.03, "static_permittivity": 28.8, "refractive_index": 2.007, "birefringence": 0, "lowest_optical_vibration_at_Γ_in_cm⁻¹": 41, "highest_vibration_at_Γ_without_the_longitudinal_shift_in_cm⁻¹": 746, "highest_vibration_at_Γ_with_the_longitudinal_shift_in_cm⁻¹": 746}, "notes_on_the_results": {"notes": ["Our DFT code calculated the response to a field and the vibrations at Γ by perturbation theory in B3LYP, for the relaxed crystal. The force constants come from a coarser k-mesh than usual, and are corrected by the change that r²SCAN shows between the two. The field's k-mesh was a little too coarse. So the response is corrected by two thirds of the change that r²SCAN shows from that mesh to a converged one, since HSE06's electronic permittivity changed by about that share in our tests. Uncorrected, its mean is 3.98.", "Electronic permittivity ε∞, with the ions held: 4.03. Well below the gap and above the vibrations, the mean gives a refractive index of 2.007.", "Born charges in e, as means over directions: La +4.06, Hf +5.34 (principal values +4.70, +5.66 and +5.66), O1 −2.76, O2 −2.67 (principal values −3.71, −2.38 and −1.92).", "Static permittivity, with the ions free and the cell held: 28.8. Of the 24.8 that the ions add to the mean, 9.20 comes from the vibration at 282 cm⁻¹ (kinetic energy 55% O, 32% Hf and 13% La), 5.34 from that at 165 cm⁻¹ (65% Hf and 27% O) and 4.63 from that at 132 cm⁻¹ (83% La and 11% O). The lowest vibration that adds 0.1 or more is at 83 cm⁻¹ (50% La and 44% Hf), and adds 4.28. The polar vibrations' mean frequency, weighted by what each adds and taken over inverse squares, is 143 cm⁻¹.", "Optical vibrations at Γ, without the longitudinal shift, run from 41 to 746 cm⁻¹, and number 63. The lowest one's kinetic energy is 98% La, and the highest one's 100% O. With the field that a long polar wave brings, the polar vibrations reach 641 cm⁻¹ at most, so the highest frequency is still the 746 of one that isn't polar."]}, "run_times": {"this_calculation": ["Our DFT code, B3LYP DFPT Γ-point phonons with their ground state (22 atoms, 16 k-points): 13 min on 16 vCPUs (AMD EPYC).", "Our DFT code, r²SCAN DFPT Γ-point phonons with their ground state, 2 runs (22 atoms): 21 s (16 k-points) and 36 s (3×3×3 k-mesh) on 16 vCPUs (AMD EPYC).", "Our DFT code, B3LYP single point (22 atoms, 2×2×2 k-mesh): 16 s on 16 vCPUs (AMD EPYC).", "Our DFT code, B3LYP DFPT permittivity and Born charges with their ground state (22 atoms, 2×2×2 k-mesh): 64 s on 16 vCPUs (AMD EPYC).", "Our DFT code, r²SCAN DFPT permittivity and Born charges with their ground state (22 atoms, 2×2×2 k-mesh): 99 s on 4 vCPUs (Intel Xeon).", "Our DFT code, r²SCAN DFPT permittivity and Born charges with their ground state (22 atoms, 3×3×3 k-mesh, further k-points of its own for the field's response): 13 s on 16 vCPUs (Intel Xeon).", "Together these used 4.2 vCPU-hours."]}}